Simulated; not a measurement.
{"formula": "Cs2Ag2ZrTe4", "space_group": "C222", "property": "spin–orbit splittings at the band edges", "method": {"name": "r²SCAN with spin–orbit coupling", "program": "dft", "known_error": "In our tests on 11 semiconductors with no atom heavier than tellurium, r²SCAN's split-off energies were typically 5% under the measured ones (in Carrier and Wei, arXiv:cond-mat/0403409), while its gaps are usually too narrow, and its spin splittings have had only one test against measurement (Sakano et al., arXiv:1205.3005)."}, "notes": ["The bands, and so the gap, were made self-consistent with spin–orbit coupling, with no atom moved.", "Coordinates of k are in the reciprocal axes of the conventional cell.", "The remaining notes are on the crystal's structure and ground state.", "r²SCAN+rVV10 puts Cu's and Ag's filled d levels too high, so such a compound's gap is typically 0.6 to 1.1 eV too narrow, and can close."], "values": {"r²SCAN_gap_without_the_coupling_eV": 1.62, "r²SCAN_gap_with_the_coupling_eV": 1.6, "valence_top_at": "near k = (0.03, 0.02, 0.5)", "conduction_bottom_at": "zone-boundary point k = (0, 1, 0)", "valence_spin_splitting_meV": 13, "valence_spin_splitting_coefficient_α_eV_Å": 0.19, "conduction_spin_splitting_meV": 0, "conduction_spin_splitting_coefficient_α_eV_Å": 0.16}, "structure": {"cell": {"a": 6.547, "b": 15.207, "c": 6.543}, "sites": [["Cs", "4k", 0.25, 0.25, 0.2601], ["Ag", "2a", 0, 0, 0], ["Ag", "2c", 0.5, 0, 0.5], ["Zr", "2b", 0, 0.5, 0], ["Te", "8l", 0.2429, 0.3943, 0.7582]], "relaxed_in": "r²SCAN+rVV10", "starting_structure": "a measured one from the Crystallography Open Database"}, "ground_state": {"method": "r²SCAN+rVV10", "program": "dft", "energy_above_hull_meV_per_atom": 0, "magnetic_order": "none"}, "notes_on_the_results": {"notes": ["Without the coupling, neither edge is a threefold level that lies clear of the other bands, so no split-off energy is given.", "Spins at the valence edge: the band's two branches lie 13 meV apart. The edge lies 0.035 Å⁻¹ from the zone-boundary point k = (0, 0, 0.5), where time reversal makes them meet, and 2.8 meV higher than the band there. Near that point they part by 2αk, with a linear coefficient α of 0.19 eV Å along [1 0 0] and 0.15 across it. The spins point towards the point or away from it, in a radial pattern. Their component along any one axis makes up at most 46% of their squared length, with each direction of k weighted by its splitting squared. Rashba's pattern makes up 0% of the spins' squared length, with the same weights.", "Spins at the conduction edge: the band's two branches lie within 1 meV of each other. Near the zone-boundary point k = (0, 1, 0) they part by 2αk, with a linear coefficient α of 0.16 eV Å along [1 0 0], 0.08 along [0 0 1], and next to nothing at right angles to both. The spins turn the opposite way to k as k goes round the point, in Dresselhaus's pattern. Their component along any one axis makes up at most 79% of their squared length, with each direction of k weighted by its splitting squared. Rashba's pattern makes up 0% of the spins' squared length, with the same weights."]}, "run_times": {"this_property": ["r²SCAN single point, 2 runs (9 atoms): 14 s (36 k-points) and 29 s (120 k-points) on 4 vCPUs (AMD EPYC).", "r²SCAN single point with band energies, 3 runs (9 atoms, 36 k-points): from 17 s (bands at 16 k-points) to 34 s (bands at 51 k-points) on 4 vCPUs (AMD EPYC), summing to 73 s.", "r²SCAN+SOC single point with band energies (9 atoms, 36 k-points, with a search for the band edges over many further k-points): 60 s on 16 vCPUs (AMD EPYC).", "Together these used 24 vCPU-minutes."]}}